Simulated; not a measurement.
{"fragment": "CHNH2", "formula": "CH3N", "covered_by": "F*, 10 in the cell, or 9.7 a nm²", "face": "Ir(111)", "about": "Part of a network of reactions for the thermal atomic layer deposition of Ir on itself. The slab was cut from the crystal at rev-vdW-DF2's lattice (a = 3.859 Å), and is 11.1 Å thick, with its lowest 67% of atoms held. In rev-vdW-DF2's tests of this slab with Cl, CO and an adatom, a finer k-mesh than the energies' moved an energy of adsorption by up to 0.02 eV (1.0%), a wider cell (where the site was the same) by 0.05 eV (2.3%), and more held layers by 0.06 eV (2.9%), where the percentages are of those energies' mean size.", "method": "Plane-wave PAW DFT in our DFT code. rev-vdW-DF2 made the structures and vibrations, from starts that learned potentials proposed, and r²SCAN+rVV10, optB88-vdW and RPBE are single points on those structures. optB88-vdW is close kin to rev-vdW-DF2, so their agreement shows little. RPBE has no dispersion, so it binds large fragments too weakly, to the slab and to each other. A star marks what is adsorbed. Energies are electronic, with no zero-point energy unless they say so. PET-MAD ran with D3 dispersion. The slab is Ir96, with its lowest 64 atoms held, in a cell of 1.03 nm² by 27.5 Å, with a dipole correction. Its k-mesh is 2×2 shifted for structures and 3×3 shifted for energies, which are extrapolated from a Gaussian smearing of 0.2 eV. Each energy had a search for lower electronic states. rev-vdW-DF2's also tested for a magnet, and the other methods have spin only where it found one. In a bond or a structure the slab's atoms are marked (s) and the layer's (l), and z is from the slab's highest atom under the layer alone. Atoms count as bonded within 1.22 times the sum of their covalent radii plus 0.1 Å, and hollows of different stacking aren't told apart. Wavenumbers are with the slab held still, so by the reduced mass the stretch of a bond to one of its atoms is too low, by up to about half where that atom is much the lighter. The layer is held still too, so the stretch of a heavy atom's bond to one of its light atoms can be several times too low. The layer's copies are spectators, and whatever the equation names is added to them. Every structure has that same count, which stay whole on the slab but are arranged anew, and its energy is taken against the layer alone, as its own search arranged it, which needn't be the lowest way. What is added can squeeze the spectators into the rest of a small cell, which can cost more than on a wide face at this coverage. Only a metal atom that is added, bare or in a complex, may bond to spectators, and not if one of its ligands is their like. Any other bond to one counts as another species, and so as another step. Whether such a layer would form, or last at a process's temperature, isn't tested here.", "the_layer_alone_in_rev-vdW-DF2": {"copies_by_their_bonds": {"F to 1 Ir": 10}}, "known_errors": ["Against 9 binding energies of H, O and small molecules on Ru, Rh and Ir, derived from measurements, the mean absolute error was 0.33 eV (29% of the mean size) in rev-vdW-DF2, 0.49 (43%) in r²SCAN+rVV10, 0.33 (29%) in optB88-vdW and 0.29 (25%) in RPBE. In rev-vdW-DF2, all of them were too strong. RPBE's error is mostly that of NH₃ and two alkanes, which it binds too weakly or not at all. In rev-vdW-DF2, 7 differences between them of over 0.2 eV (0.61 on average) were 25% off, and 100% had the right sign. So rev-vdW-DF2 missed our pass mark (0.2 eV and 25%, with differences under 50% off and 85% right in sign). Trends between faces are barely tested. No measured case had a halogen, a precursor or a large ligand, or was on Mo or a compound.", "That check is of clean faces. Among spectators only two values were checked, water's binding among O on Ru and CO's barrier to burning among O on Rh (with 0.44 of a layer, against the measured 0.5), and the mean absolute error was 0.18 eV (20% of the mean size) in rev-vdW-DF2, 0.33 (37%) in r²SCAN+rVV10, 0.18 (21%) in optB88-vdW and 0.27 (30%) in RPBE. These are too few for a pass.", "A lower arrangement may exist. A fragment that is no step's reactant has seldom had such a start.", "Of 161 random states and tops on covered faces, a search twice as long from another seed found one lower by over 0.1 eV for 29 (18%), by 1.12 eV at most, and only a higher one for 25. It found one for 1 of the 2 that had none.", "In 14 random cases with no spin in the narrower cells, VASP's r²SCAN+rVV10 gave the saddles' heights over their two ends within 0.008 eV of this program's on average (1.0% of their mean size), and 0.04 eV at worst."], "search": "The learned potential PET-MAD relaxed 56 starts, and then 32 changes to the lowest. Some were set aside, as a spectator rose out of contact with the slab (6 starts). Another learned potential relaxed the lowest again. DFT relaxed 4 of the proposed structures.", "reaction": "CH4(g) + NH3(g) → CHNH2* + 2 H2(g)", "its_energy_eV": {"covered": {"rev-vdW-DF2": -0.88, "r²SCAN+rVV10": -0.95, "optB88-vdW": -0.82, "RPBE": 0.27, "range": "1.22 eV, 167% of their mean size (0.13 eV without RPBE)", "signs": "differ, but only by RPBE's"}, "clean": {"rev-vdW-DF2": 0.21, "r²SCAN+rVV10": 0.19, "optB88-vdW": 0.29, "RPBE": 1.15}}, "rise_from_the_clean_face_eV": {"rev-vdW-DF2": -1.08, "r²SCAN+rVV10": -1.14, "optB88-vdW": -1.11, "RPBE": -0.88, "range": "0.26 eV, 25% of their mean size (0.06 eV without RPBE)", "signs": "agree"}, "in_rev-vdW-DF2": {"bonded": "C to 2 Ir; N to 1 Ir", "bonded_on_the_clean_face": "C to 2 Ir; N to 1 Ir", "bonds_to_the_slab_Å": {"C1–Ir(s)": [2.08, 2.09], "N3–Ir(s)": [2.09]}, "own_bonds_Å": {"C1–H2": 1.1, "C1–N3": 1.46, "N3–H4": 1.04, "N3–H5": 1.04}, "bader_charge_e": 0.19, "bader_charges_e": {"C1": 0.07, "H2": 0.16, "N3": -0.99, "H4": 0.48, "H5": 0.48}, "work_function_eV": {"the_layer_alone": 8.0, "with_it": 7.28}, "wavenumbers_cm-1": "261 274 391 498 594 707 841 991 1053 1140 1167 1495 2959 3123 3211", "to_the_nearest_spectators_Å": ["H4–F(l) 1.87", "H5–F(l) 1.88", "H2–F(l) 2.10"], "structure_Å": "C1 0.00 0.00 1.58; H2 0.65 -0.35 2.40; N3 -1.23 0.70 1.93; H4 -1.07 1.62 2.40; H5 -1.94 0.11 2.40; Ir(s) -0.34 -1.37 0.04; Ir(s) 0.97 0.94 0.00; Ir(s) -1.74 1.00 -0.08; F(l) -0.35 3.28 1.92; F(l) -2.98 -1.40 1.95; F(l) 2.38 -1.44 1.92"}, "run_times": ["a search for a fragment's layers with the learned potential PET-MAD (118 atoms): 2,085 s on 16 vCPUs (AMD EPYC).", "anneals by molecular dynamics, and relaxations with a learned potential, and not DFT (106 atoms): 127 s on one shared H100.", "relaxations with a learned potential, and not DFT, 2 runs (106 to 111 atoms): 1 s each on one shared H100.", "rev-vdW-DF2 relaxation of a slab in our DFT code, 8 runs (106 to 111 atoms): 62 to 180 s each on 16 vCPUs (AMD EPYC, Intel Xeon).", "rev-vdW-DF2 single point on a slab in our DFT code, with a search for lower electronic states, 3 runs (106 to 111 atoms): 51 to 1,672 s each on 16 vCPUs (AMD EPYC, Intel Xeon).", "a search for a fragment's poses with the learned potential PET-MAD (101 atoms): 193 s on 16 vCPUs (AMD EPYC).", "a search for a fragment's poses among spectators with the learned potential PET-MAD (111 atoms): 258 s on 16 vCPUs (Intel Xeon).", "r²SCAN+rVV10 single point on a slab in our DFT code, with a search for lower electronic states, 2 runs (106 to 111 atoms): 230 to 1,260 s each on 16 vCPUs (AMD EPYC, Intel Xeon).", "optB88-vdW single point on a slab in our DFT code, with a search for lower electronic states, 2 runs (106 to 111 atoms): 83 to 322 s each on 16 vCPUs (AMD EPYC, Intel Xeon).", "RPBE single point on a slab in our DFT code, with a search for lower electronic states, 2 runs (106 to 111 atoms): 55 to 65 s each on 16 vCPUs (AMD EPYC).", "rev-vdW-DF2 force constants of an adsorbate by finite differences in our DFT code (111 atoms): 931 s on 16 vCPUs (Intel Xeon)."]}